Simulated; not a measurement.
{"formula": "Y3Ir2PtSn3", "space_group": "P-62m", "property": "Mössbauer parameters", "of": {"nucleus": "119Sn"}, "method": {"name": "r²SCAN", "program": "dft", "known_error": "In our tests its isomer shifts missed 27 measured ones by 0.12 mm/s on average, and its splittings were typically a quarter off, and too large for tin(II)."}, "notes": ["The parameters are for atoms at rest. Velocities are for the γ ray of 23.87 keV. The splitting has the sign of eQVzz, for the excited level's tabulated quadrupole moment Q of −132 mb (Stone, IAEA, INDC(NDS)-0833, 2021).", "The isomer shift is against CaSnO₃ or SnO₂, from the density at the nucleus by a straight line that is fitted to the measured shifts of 27 sites. How well it ranks similar crystals hasn't been tested.", "Spin–orbit coupling is left out, which can move the gradients at and beside Ir, Pt and Sn. In our tests it moved some heavy elements' by next to nothing, and Bi's in Bi₂Se₃ by over half."], "structure": {"cell": {"a": 7.477, "c": 3.95}, "sites": [["Y", "3f", 0.4057, 0, 0], ["Ir", "2d", "1/3", "2/3", 0.5], ["Pt", "1a", 0, 0, 0], ["Sn", "3g", 0.7359, 0, 0.5]], "relaxed_in": "r²SCAN", "starting_structure": "a calculated one from the Open Quantum Materials Database"}, "values": {"sites": {"Sn": {"isomer_shift_mm_per_s": 1.63, "quadrupole_splitting_mm_per_s": 0.81, "Vzz_1e21_V_per_m2": -9.72, "asymmetry": 0.12, "Vzz_axis": "at right angles to c"}}}, "ground_state": {"method": "r²SCAN", "program": "dft", "energy_above_hull_meV_per_atom": 37, "magnetic_order": "none"}, "notes_on_the_results": {"notes": ["By Löwdin's projections, Sn's valence shell holds 1.35 s and 2.94 p electrons, of which the p orbital along the axis of Vzz holds 1.04 electrons, and the two across it 0.95 each on average. These counts move charge from anions to cations, so they compare only between sites with like neighbours, and to about 0.03 electron. In our tests an imbalance of under 0.2 electron followed the gradient poorly. In a few test crystals an s electron was worth about +3.6 mm/s of shift, and a p electron −0.4."]}, "run_times": {"this_property": ["r²SCAN single point with electric field gradients (9 atoms, 2,541 k-points): 20 s on 16 vCPUs (AMD EPYC).", "r²SCAN single point with electric field gradients (9 atoms, 1,296 k-points): 29 s on 4 vCPUs (AMD EPYC).", "r²SCAN single point (9 atoms, 637 k-points): 43 s on 4 vCPUs (AMD EPYC).", "Together these used 10 vCPU-minutes."]}}